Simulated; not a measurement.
{"formula": "YAu4In", "space_group": "Cmmm", "property": "orbital make-up of the electronic states", "method": {"name": "r²SCAN, with Löwdin's projections of the states", "program": "our DFT code", "known_error": "In our tests on 61 crystals, our DFT code and VASP agreed within 0.05 eV on a centre and 1 point on a share nine times in ten, but another choice of orbitals often changes a share by 10 to 60% of itself, and typically moves a centre by 0.1 eV, or by 0.3 for an early metal's d and 0.7 for a metal's p."}, "notes": ["Our DFT code projects the states on free atoms' orbitals, made orthogonal by Löwdin's method, and our own script averages over energy, so counts and shares are approximate.", "A shell's centre is the mean energy of the middle 80% of its filled states, over all its element's atoms, and its marks are the means around their 10% and 90% points. Its count includes its share of the bonds, so a formally empty shell has one too.", "Energies are from the Fermi level, and states are counted down to −12 eV, or −17 for Y 4d, In 5s and In 5p. A shell may have gaps between its marks, so its centre is a mean and needn't be a level. Weight in a distant band can pull a mark far out, and the centre too.", "Densities of states are of both spins, and are converged to about 5%, except beside narrow peaks and in dips. Those at the Fermi level are averaged over about 0.1 eV, so beside a steep edge they take in its tail.", "The d shell of Y is wide enough to take in part of the neighbours' states, so its weight in the filled states and at the Fermi level can be too high.", "These states are calculated without spin–orbit coupling, which would split Au 5d and In 5p."], "caution": "Some of these results are doubtful; see the notes after them.", "values": {"filled_shells": {"Y 4d": {"electrons_per_atom": 2.3, "centre_eV": -3.08, "lower_mark_eV": -6.4, "upper_mark_eV": -0.3}, "Au 5d": {"electrons_per_atom": 9.6, "centre_eV": -4.69, "lower_mark_eV": -6.0, "upper_mark_eV": -3.3}, "In 5s": {"electrons_per_atom": 1.3, "centre_eV": -6.05, "lower_mark_eV": -8.6, "upper_mark_eV": -1.0}, "In 5p": {"electrons_per_atom": 2.4, "centre_eV": -3.77, "lower_mark_eV": -6.8, "upper_mark_eV": -0.7}}, "states_at_the_fermi_level_per_eV_per_atom": 0.36, "mean_states_per_eV_per_atom_in_ranges_from_the_fermi_level": {"−1.5 to 0 eV": 0.34, "−0.3 to 0 eV": 0.35, "0 to 0.3 eV": 0.28, "0 to 1.5 eV": 0.27}, "shares_at_the_fermi_level_percent": {"Y 4d": 30, "In 5p": 16, "Au 5d": 10, "In 5s": 4, "the rest": 40}, "states_at_the_fermi_level_per_eV_per_atom_of_its_element": {"Y 4d": 0.64, "Au 5d": 0.053, "In 5s": 0.087, "In 5p": 0.35}}, "structure": {"cell": {"a": 5.116, "b": 9.091, "c": 5.098}, "sites": [["Y", "2a", 0, 0, 0], ["Au", "4i", 0, 0.3333, 0], ["Au", "4j", 0, 0.1709, 0.5], ["In", "2c", 0.5, 0, 0.5]], "relaxed_in": "r²SCAN", "starting_structure": "a calculated one from the Alexandria database"}, "ground_state": {"method": "r²SCAN", "program": "our DFT code", "energy_above_hull_meV_per_atom": 33, "magnetic_order": "none"}, "notes_on_the_results": {"notes": ["Within 1.5 eV of the Fermi level the density of states, per eV and atom and averaged over about 0.1 eV, is highest (0.40) at −0.50 eV. Within 1.5 eV of the Fermi level it is lowest (0.18) at +0.50 eV.", "The rest of the states lies in shells that aren't named, such as most elements' outer s, or in no orbital, as between the atoms. At the Fermi level it is so large that the named shells are a poor description. Most metals' empty p shells aren't projected on, so their neighbours' counts and shares take in part of that weight."]}, "run_times": {"this_property": ["Our DFT code, r²SCAN single point with density of states (6 atoms, 448 k-points, 2,925-point k-mesh for the density of states): 19 s on 16 vCPUs (AMD EPYC)."]}}